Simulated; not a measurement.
{"formula": "CrGe2F6", "space_group": "C2/c", "property": "effective masses", "method": {"name": "r²SCAN+U+rVV10 without spin–orbit coupling or phonons, as the bare bands' conductivity masses, averaged over each edge's carriers at 300 K", "program": "The DFT code and BoltzTraP2 26.3.1"}, "notes": ["A carrier's mass is the harmonic mean over directions.", "The distance to the next band is the least at one k-point, among the states within 0.1 eV of the edge.", "The moments are held in their order, which a real crystal may have lost at 300 K. Another order, even of nearly the same energy, can halve or double a heavy mass.", "Values are capped at 50 mₑ. A heavier mass is only rough, and the interpolation's noise can make it far too light.", "These masses can depend strongly on the U, and with the same U two codes differed by a quarter in one of our tests. Real carriers in such a crystal may hop as small polarons, which are left out.", "Coordinates of k are in the reciprocal axes of the conventional cell.", "The remaining notes are on the crystal's structure and ground state.", "In our tests on five chlorides and bromides, the gap in r²SCAN with a U was up to 1.5 eV too narrow. We have tested no fluoride, whose gap may be several eV too narrow.", "r²SCAN+U+rVV10 can choose the wrong magnetic order, or give one to a crystal that really has none."], "caution": "Some of these results are doubtful; see the notes after them.", "values": {"electron_mass_mₑ": 3.0, "electron_masses_by_direction_mₑ": {"at 27° from the normal to the ab plane": 1.6, "along b": 5.0, "at 2° from [10−1]": 6.2}, "electron_density_of_states_mass_mₑ": 3.1, "effective_density_of_conduction_states_at_300_K_per_cm3": 1.4e+20, "conduction_bottom_at": "zone-boundary point k = (0, 0, 0.5)", "distance_to_the_next_conduction_band_of_its_spin_eV": 0.76, "hole_mass_mₑ": "over 50", "hole_masses_by_direction_mₑ": {"at 2° from a": 30, "along b": "over 50", "at 2° from the normal to the ab plane": "over 50"}, "hole_density_of_states_mass_mₑ": 30, "effective_density_of_valence_states_at_300_K_per_cm3": 4.2e+21, "valence_top_at": "zone-boundary point k = (0.5, 0.5, 0)", "distance_to_the_next_valence_band_of_its_spin_eV": 0.79}, "structure": {"cell": {"a": 9.329, "b": 10.723, "c": 5.35, "beta": 108.26}, "sites": [["Cr", "4e", 0, 0.0852, 0.25], ["Ge", "8f", 0.1483, 0.3738, 0.1315], ["F", "8f", 0.1173, 0.3457, 0.4515], ["F", "8f", 0.1267, 0.0712, 0.6209], ["F", "8f", 0.1467, 0.1998, 0.1011]], "relaxed_in": "r²SCAN+U+rVV10 (U = 1 eV on Cr)", "starting_structure": "a calculated one from the Alexandria database"}, "ground_state": {"method": "r²SCAN+U+rVV10", "program": "dft", "energy_above_hull_meV_per_atom": 176, "magnetic_order": "antiferromagnetic"}, "notes_on_the_results": {"notes": ["Holes, whose edge lies at the zone-boundary point k = (0.5, 0.5, 0): 30.5 mₑ at 2° from a, 130 along b and 310 at 2° from the normal to the ab plane, with a harmonic mean of 69. Their density-of-states mass, with all bands and valleys, is 30.4 mₑ. At the edge's own wavevector, the next band of its spin lies 0.85 eV lower. Among the states within 0.1 eV of the edge, that vertical distance falls to about 0.79 eV.", "The gap of these bands, 1.91 eV, is well under HSE06's, 3.61, but HSE06 can overstate the gaps of such compounds, so either may be the nearer.", "The remaining notes are on the crystal's structure and ground state.", "The crystal's relaxation moved far from the starting structure.", "Another structure of this formula, one from Alexandria in space group P-1, lies 45 meV per atom below the crystal."], "on_the_method": {"known_error": "We have no test on magnets or on bands as narrow as its electrons' and holes', whose masses depend strongly on the functional and the U, and whose real carriers often hop as small polarons."}}, "run_times": {"this_property": ["r²SCAN+U+rVV10 single point with band energies, 5 runs (18 atoms, 168 k-points, spin-polarised): from 33 s (bands at 51 k-points) to 1.8 min (bands at 320 k-points) on 16 vCPUs (AMD EPYC), summing to 5.3 min.", "BoltzTraP2, band interpolation and Boltzmann transport (18 atoms, 4 bands, 319 irreducible k-points): 4 s on 4 vCPUs (AMD EPYC).", "Together these used 86 vCPU-minutes."]}}